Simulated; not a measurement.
{"formula": "Rb2Si4O9", "space_group": "P6_3/m", "property": "relaxed structure and formation energy", "method": {"name": "r²SCAN", "program": "dft", "known_error": "On oxides and halides in our tests, it missed measured formation enthalpies by 0.07 eV per atom and volumes by 1% on average. Its competing phases and elements may have used any of our builds. Put on one zero, their energies agreed within 0.13 meV per atom in nine of ten, but about one magnetic run in fifty ended in another state."}, "notes": ["A learned potential took the relaxation's first steps, and DFT finished it. No distortion of lower symmetry was looked for, except any that an order of spins or orbitals brings, so the crystal may be unstable against one.", "The hull is built from a list of measured and predicted phases of these elements, in the same method. Most of those were relaxed by a learned potential and then loosely by DFT, which in a few left the potential's cell as it was.", "A label such as Si1 counts that element's sites, in the structure's order.", "The formation energy is relative to bcc Rb, diamond Si and O₂ molecules.", "The gap in r²SCAN is typically 20 to 30% too narrow, by our tests."], "structure": {"cell": {"a": 6.741, "c": 9.555}, "sites": [["Rb", "4f", "1/3", "2/3", 0.0591], ["Si", "2b", 0, 0, 0], ["Si", "6h", 0.3671, 0.1406, 0.25], ["O", "6h", 0.5009, 0.4232, 0.25], ["O", "12i", 0.0376, 0.8038, 0.6065]], "relaxed_in": "r²SCAN", "before_relaxation": {"source": "a calculated one from the Materials Cloud three-dimensional crystals database, as copied in the data set Massive Atomic Diversity", "space_group": "P6_3/m", "cell": {"a": 6.738, "c": 9.594}, "sites": [["Rb", "4f", "1/3", "2/3", 0.0581], ["Si", "2b", 0, 0, 0], ["Si", "6h", 0.3663, 0.139, 0.25], ["O", "6h", 0.4985, 0.4231, 0.25], ["O", "12i", 0.0339, 0.8004, 0.6059]]}}, "values": {"formation_energy_eV_per_atom": -2.853, "energy_above_hull_meV_per_atom": 6, "cohesive_energy_eV_per_atom": 5.9, "band_gap_eV": 5.6, "gap_is_direct": false, "least_direct_gap_eV": 5.94, "density_g_per_cm3": 3.77, "volume_Å3_per_atom": 12.54, "magnetic_order": "none", "dimensions_of_bonding": 3, "is_polar": false, "nearest_neighbours_Å": {"Si–O": 1.6, "Rb–O": 2.93}, "neighbours": {"Rb": "12 O at 2.93 to 3.32 Å [3 more O at 3.97 Å]", "Si1": "6 O at 1.78 Å [SiO₆ octahedron]", "Si2": "4 O (2 at 1.60, 1 at 1.65 and 1 at 1.67 Å) [SiO₄ tetrahedron, angles 104 to 118°]", "O1": "2 Si at 1.65 and 1.67 Å (136° apart) and 4 Rb (2 at 3.02 and 2 at 3.32 Å)", "O2": "2 Si at 1.60 and 1.78 Å (145° apart) and 2 Rb at 2.93 and 3.03 Å"}, "shortest_distances_of_other_pairs_Å": {"Si–Si": 3.07, "Rb–Si": 3.45, "Rb–Rb": 3.65}, "lowest_mixture_of_other_formulas": [{"formula": "Rb6Si10O23", "space_group": "Amm2", "share_of_atoms": 0.709, "formation_energy_eV_per_atom": -2.828, "structure_is_from": "the Materials Project"}, {"formula": "Rb2Si7O15", "space_group": "Cc", "share_of_atoms": 0.291, "formation_energy_eV_per_atom": -2.924, "structure_is_by_analogy": true}], "energy_above_that_mixture_meV_per_atom": 3}, "measured": ["Measured on Rb2Si4O9 (amorphous): density 2.862 g/cm³.", "Measured on Rb2Si4O9 (phase not stated): formation enthalpy -1030 kcal/mol, or -2.978 eV/atom (298 K).", "Measured on Rb2Si4O9 (phase not stated): formation enthalpy -980.8 kcal/mol (single crystal, 298 K).", "Measured on Rb2Si4O9 (phase not stated): formation enthalpy -980.8 kcal/mol, or -2.835 eV/atom (single crystal, 298 K)."], "notes_on_the_results": {"notes": ["Through its 6 O, Si1 shares corners with 6 Si (Si–O–Si 145°). Through its 4 O, Si2 shares corners with 4 Si (Si–O–Si 136 to 145°). That count leaves out Rb.", "The crystal lies 6 meV per atom above another structure of this formula, one built by analogy with a form of K₂Si₄O₉, in space group P-1. That structure has a formation energy of −2.859 eV per atom and 16.8 Å³ per atom, and is listed with 30 atoms in its primitive cell. On its own mesh of k-points, that structure's gap is 5.1 eV in r²SCAN.", "No moments survive from a start with parallel spins.", "The band gap is indirect, from M to Γ. The least direct gap lies at Γ."]}, "run_times": {"relaxation_and_ground_state": ["The learned potential PET-MAD, first guess at the structure, which DFT may not use (30 atoms): 14 s on 4 vCPUs (AMD EPYC).", "r²SCAN single point, 2 runs (30 atoms): 7 s (48 k-points, spin-polarised) and 10 s (144 k-points) on 16 vCPUs (AMD EPYC).", "r²SCAN relaxation (30 atoms, 48 k-points, 4 steps): 6 s on 16 vCPUs (AMD EPYC).", "r²SCAN single point with band energies (30 atoms, 48 k-points, bands at 38 k-points): 11 s on 16 vCPUs (AMD EPYC).", "r²SCAN single point with band energies (30 atoms, 48 k-points, bands at 10 k-points): 14 s on 4 vCPUs (AMD EPYC).", "Together these used 11 vCPU-minutes."]}}